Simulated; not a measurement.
{"material": "amorphous Zn₃₀Ga₂₉In₂₂Zr₁₉ oxide", "nominal_atomic_percent": {"Ga": 11.86, "In": 9.0, "O": 59.1, "Zn": 12.27, "Zr": 7.77}, "how_its_cells_were_made": "The learned potential PET-MAD-S 1.6 cooled 6 melts of about 99 atoms (starting temperature 3400 to 4000 K) at 74 to 87 K/ps, with its pressure corrected to DFT's, to 45% of their starting temperature, and then to 300 K in a few ps. VASP, in r²SCAN+rVV10 without spin, then relaxed each glass's atoms and volume at 0 K. Springs kept the hot anions from pairing. So fast a quench leaves more disorder than a real glass has, and the composition may really crystallise or unmix.", "cell": "Number 4 of 6. One cell's values scatter about the glass's.", "atoms_in_the_cell": {"Ga": 12, "In": 8, "O": 58, "Zn": 12, "Zr": 8}, "structure": {"method": "A learned potential's quench, last relaxed in r²SCAN+rVV10 by our DFT code.", "cubic_cell_side_angstrom": 10.679, "positions_angstrom": {"Ga": [[0.28, 6.82, 10.46], [8.07, 4.2, 1.93], [7.82, 1.94, 4.7], [0.59, 0.51, 9.12], [1.73, 9.14, 5.77], [3.5, 2.2, 8.26], [9.61, 10.19, 4.27], [4.89, 3.23, 0.71], [2.0, 5.88, 2.22], [6.39, 9.0, 10.03], [9.01, 2.72, 10.11], [4.17, 10.09, 6.66]], "In": [[5.75, 6.75, 6.55], [6.46, 3.8, 8.53], [8.69, 0.5, 7.71], [10.41, 1.34, 1.89], [3.57, 3.9, 5.68], [7.06, 8.47, 2.49], [6.15, 5.18, 3.71], [1.46, 1.48, 5.09]], "O": [[0.89, 5.4, 0.8], [1.25, 7.32, 8.98], [9.33, 6.96, 9.52], [9.19, 2.97, 1.27], [7.64, 1.99, 8.99], [8.68, 8.65, 3.74], [4.63, 9.63, 10.0], [2.36, 0.86, 9.15], [0.42, 10.41, 5.42], [2.09, 9.47, 0.01], [10.4, 3.73, 9.4], [0.85, 7.23, 3.09], [5.12, 4.59, 10.07], [0.26, 10.17, 2.75], [2.35, 2.39, 6.72], [8.38, 6.05, 1.89], [2.68, 7.78, 4.91], [0.9, 2.35, 3.24], [10.64, 3.06, 5.64], [4.27, 6.93, 7.97], [3.19, 7.31, 2.03], [5.5, 9.45, 3.51], [4.65, 3.67, 7.51], [0.32, 7.87, 6.18], [6.15, 1.17, 4.47], [10.55, 8.25, 0.86], [4.68, 5.51, 5.08], [7.28, 5.44, 7.5], [7.89, 4.39, 10.09], [3.08, 10.32, 2.25], [8.96, 1.1, 3.5], [7.29, 6.31, 5.08], [2.64, 9.3, 7.41], [3.18, 10.54, 5.11], [9.98, 5.57, 4.42], [1.92, 2.04, 0.86], [7.89, 3.8, 3.81], [2.37, 3.73, 8.92], [5.66, 6.92, 2.62], [3.3, 6.61, 10.3], [10.01, 0.9, 10.55], [10.5, 1.6, 7.84], [4.64, 1.94, 9.93], [7.6, 9.38, 0.73], [6.19, 7.22, 10.48], [6.18, 4.25, 1.77], [2.0, 5.07, 6.51], [1.96, 4.86, 3.76], [8.31, 0.04, 5.74], [7.81, 2.96, 6.26], [4.64, 1.66, 1.73], [7.15, 9.95, 8.67], [3.47, 2.41, 4.18], [10.06, 5.21, 7.08], [10.08, 9.75, 8.71], [4.72, 0.91, 7.48], [5.5, 8.86, 6.25], [3.54, 4.46, 1.54]], "Zn": [[9.61, 7.02, 3.07], [0.1, 3.92, 3.91], [5.94, 0.76, 8.96], [2.6, 3.04, 2.53], [9.38, 9.52, 10.6], [9.04, 5.24, 8.69], [7.87, 6.34, 0.03], [6.65, 9.94, 5.19], [10.4, 7.99, 7.96], [1.39, 3.69, 10.59], [4.18, 7.93, 3.7], [3.64, 5.21, 8.69]], "Zr": [[4.45, 0.67, 3.54], [1.56, 8.89, 1.94], [0.67, 3.57, 7.49], [4.74, 6.13, 0.83], [3.3, 0.53, 0.33], [1.17, 6.33, 5.21], [8.52, 4.8, 5.78], [3.07, 8.24, 9.15]]}}, "density": {"method": "The volume that VASP's r²SCAN+rVV10 gave after the learned potential's quench.", "known_error": "It was 4% from the measured density (root mean square) in 45 oxide glasses and dense films.", "g_per_cm3": 5.72}, "thermal_conductivity": {"method": "Calculated by the harmonic theory of Allen and Feldman, in r²SCAN+rVV10 without spin, by our plane-wave PAW DFT code. That relaxed the cell's atoms again at its volume, to 0.003 eV/Å, and found its force constants by perturbation theory, at 500 eV and Γ. They were interpolated to 4×4×4 wavevectors, with the long-ranged forces of the Born charges. A mode's diffusivity sums its couplings to the others by the heat flux, and we gave that sum's delta function a Gaussian's standard deviation of 1.1 meV, which is four spacings of the lower half of the modes. The modes have Bose–Einstein statistics, and the structure is frozen at every temperature. Anharmonicity, the long free paths of sound waves, any electrons' heat and a film's interfaces are left out.", "known_error": "It usually reads low, and it failed its check on films. For about 55 bulk oxide glasses at room temperature, it gave a median 0.8 of the measured value, and 0.65 to 1.1 for eight in ten. About a quarter of those were measured as diffusivities, which we multiplied by our own heat capacities. For 19 oxide and nitride films the median was 0.8 too, but that range was 0.5 to 1.6, and it predicted the changes between one laboratory's films no better than assuming none. In–Zn and In–Ga–Zn oxides read 0.45 to 0.75, and no oxide of Hf or Zr could be checked. Other temperatures are nearly unchecked, and the cold values can be much lower still, as Si₃N₄'s was at 100 K.", "at_300_k_w_per_m_k": 0.856, "along_x_y_and_z_at_300_k_w_per_m_k": [0.853, 0.861, 0.855], "by_temperature_w_per_m_k": {"100 K": 0.464, "150 K": 0.622, "200 K": 0.73, "250 K": 0.804, "300 K": 0.856, "400 K": 0.919, "500 K": 0.953, "600 K": 0.973}}, "dielectric_response": {"method": "Perturbation theory in r²SCAN+rVV10 by our DFT code, on a shifted 2×2×2 mesh, with the ions' part from the harmonic modes at Γ. One soft mode can dominate that part in a cell.", "known_error": "These weren't themselves checked against measurements. In 356 oxide cells both constants were a median 2% above those of a method in VASP, whose static constant erred by about 25% against measured oxides. That one was 1.6 to 1.8 times too high for five of nine films with much La or Zr, and only 0.4 to 0.6 of the four highest measured constants, those of Nb₂O₅, SrTa₂O₆, LaLuO₃ and a bismuth borate.", "electronic_dielectric_constant": 4.13, "static_dielectric_constant": 15.6, "mean_born_charges_e": {"Ga": 3.0, "In": 3.28, "O": -2.2, "Zn": 2.16, "Zr": 4.94}}, "run_times": ["r²SCAN+rVV10 relaxation, perturbation theory with a field and Allen–Feldman sums in our DFT code (98 atoms): 768 s on 16 vCPUs (AMD EPYC)."]}